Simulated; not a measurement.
{"series": "A free film of α (corundum, R-3c) Ga2O3 with (11-20) faces, 6 layers of cations thick, at its crystal's own lattice, with n × (H2O taken up) on each face of the cell", "what_changes": "the number n", "about": "These values are gathered from the members' own records, and the series may have further members that aren't given here. A pair of members is compared in the methods that have both. The methods disagree on it if two put it in opposite orders, each by more than any stated margin, and it's otherwise too close to tell if one is within that margin. Signs are counted likewise. A percentage is null where the mean size is within the margin. Agreement between methods doesn't show that they're right.", "quantities": [{"quantity": "the mean surface energy of its two faces, against free H2O at 0 K, in J/m²", "methods_and_checks": ["Single points, in VASP unless another code is named, on r²SCAN+rVV10 structures that the learned potential PET-MAD searched, at 0 K with static nuclei. One-shot HSE06 is HSE06's energy and levels on r²SCAN+rVV10's orbitals, without self-consistency. r²SCAN+rVV10's adsorption energies of water, with no vibrations, against 10 heats measured on oxides' powders: 39% off on average (our mark is 25%), and 10 are too large in size; the changes between them are 59% off (mark 50%), and 26 of 33 go the right way. This missed our marks. r²SCAN+rVV10's adsorption energies of water and ammonia, with no vibrations, against 6 from thermal desorption off single faces of TiO2 and MgO: 24% off on average (our mark is 25%), and 5 are too large in size; the changes between them are 40% off (mark 50%), and 6 of 6 go the right way. This met our marks. r²SCAN+rVV10's surface energies with water, against 7 measured on powders: 62% off on average (our mark is 25%), and 0 are too large in size; the changes between them are 92% off (mark 50%), and 13 of 17 go the right way. This missed our marks. A search with twice the effort, from another seed, found a lower form, by over 0.02 J/m², in 3 of 34 films with an ending or moved ions that keep their phase. The largest gain was 0.09 J/m², or 8% of their mean surface energy. The records give the forms so found, but a film with no such start may have missed as much."], "members": [{"member": "n = 2", "r²SCAN+rVV10": 0.409, "r²SCAN": 0.281, "PBEsol": 0.21, "LDA": 0.096, "one-shot HSE06": 0.279}, {"member": "n = 4", "note": "Some of its molecules are on no cation, and its levels depend on how those are turned, so they aren't compared.", "r²SCAN+rVV10": -0.507, "r²SCAN": -0.504, "PBEsol": -0.563, "LDA": -1.014, "one-shot HSE06": -0.339}], "agreement": {"margin": 0.02, "all methods": {"on_each_member's_sign": {"agree": 2, "disagree": 0}, "on_each_pair's_order": {"agree": 1, "disagree": 0}}, "r²SCAN against r²SCAN+rVV10": {"on_each_member's_sign": {"agree": 2, "disagree": 0}, "on_each_pair's_order": {"agree": 1, "disagree": 0}, "mean_difference": -0.0625, "mean_absolute_difference_as_percent_of_the_mean_size": 14.3, "mean_absolute_difference_in_changes_between_members_as_percent_of_their_mean_size": 14.3}, "PBEsol against r²SCAN+rVV10": {"on_each_member's_sign": {"agree": 2, "disagree": 0}, "on_each_pair's_order": {"agree": 1, "disagree": 0}, "mean_difference": -0.127, "mean_absolute_difference_as_percent_of_the_mean_size": 27.8, "mean_absolute_difference_in_changes_between_members_as_percent_of_their_mean_size": 15.6}, "LDA against r²SCAN+rVV10": {"on_each_member's_sign": {"agree": 2, "disagree": 0}, "on_each_pair's_order": {"agree": 1, "disagree": 0}, "mean_difference": -0.41, "mean_absolute_difference_as_percent_of_the_mean_size": 89.5, "mean_absolute_difference_in_changes_between_members_as_percent_of_their_mean_size": 21.2}, "one-shot HSE06 against r²SCAN+rVV10": {"on_each_member's_sign": {"agree": 2, "disagree": 0}, "on_each_pair's_order": {"agree": 1, "disagree": 0}, "mean_difference": 0.019, "mean_absolute_difference_as_percent_of_the_mean_size": 32.5, "mean_absolute_difference_in_changes_between_members_as_percent_of_their_mean_size": 32.5}}}, {"quantity": "the film's energy over the compound's usual crystal, against free H2O at 0 K, in meV per cation", "methods_and_checks": ["Single points, in VASP unless another code is named, on r²SCAN+rVV10 structures that the learned potential PET-MAD searched, at 0 K with static nuclei. One-shot HSE06 is HSE06's energy and levels on r²SCAN+rVV10's orbitals, without self-consistency. r²SCAN+rVV10's adsorption energies of water, with no vibrations, against 10 heats measured on oxides' powders: 39% off on average (our mark is 25%), and 10 are too large in size; the changes between them are 59% off (mark 50%), and 26 of 33 go the right way. This missed our marks. r²SCAN+rVV10's adsorption energies of water and ammonia, with no vibrations, against 6 from thermal desorption off single faces of TiO2 and MgO: 24% off on average (our mark is 25%), and 5 are too large in size; the changes between them are 40% off (mark 50%), and 6 of 6 go the right way. This met our marks. r²SCAN+rVV10's surface energies with water, against 7 measured on powders: 62% off on average (our mark is 25%), and 0 are too large in size; the changes between them are 92% off (mark 50%), and 13 of 17 go the right way. This missed our marks. A search with twice the effort, from another seed, found a lower form, by over 0.02 J/m², in 3 of 34 films with an ending or moved ions that keep their phase. The largest gain was 0.09 J/m², or 8% of their mean surface energy. The records give the forms so found, but a film with no such start may have missed as much."], "members": [{"member": "n = 2", "r²SCAN+rVV10": 81.0, "r²SCAN": 85.2, "PBEsol": 66.9, "LDA": 13.3, "one-shot HSE06": 128.6}, {"member": "n = 4", "note": "Some of its molecules are on no cation, and its levels depend on how those are turned, so they aren't compared.", "r²SCAN+rVV10": -103.3, "r²SCAN": -72.9, "PBEsol": -88.8, "LDA": -210.4, "one-shot HSE06": 4.3}], "agreement": {"margin": 3.0, "all methods": {"on_each_member's_sign": {"agree": 1, "disagree": 1}, "on_each_pair's_order": {"agree": 1, "disagree": 0}}, "r²SCAN against r²SCAN+rVV10": {"on_each_member's_sign": {"agree": 2, "disagree": 0}, "on_each_pair's_order": {"agree": 1, "disagree": 0}, "mean_difference": 17.3, "mean_absolute_difference_as_percent_of_the_mean_size": 18.8, "mean_absolute_difference_in_changes_between_members_as_percent_of_their_mean_size": 14.2}, "PBEsol against r²SCAN+rVV10": {"on_each_member's_sign": {"agree": 2, "disagree": 0}, "on_each_pair's_order": {"agree": 1, "disagree": 0}, "mean_difference": 0.2, "mean_absolute_difference_as_percent_of_the_mean_size": 15.5, "mean_absolute_difference_in_changes_between_members_as_percent_of_their_mean_size": 15.5}, "LDA against r²SCAN+rVV10": {"on_each_member's_sign": {"agree": 2, "disagree": 0}, "on_each_pair's_order": {"agree": 1, "disagree": 0}, "mean_difference": -87.4, "mean_absolute_difference_as_percent_of_the_mean_size": 94.8, "mean_absolute_difference_in_changes_between_members_as_percent_of_their_mean_size": 21.4}, "one-shot HSE06 against r²SCAN+rVV10": {"on_each_member's_sign": {"agree": 1, "disagree": 1}, "on_each_pair's_order": {"agree": 1, "disagree": 0}, "mean_difference": 77.6, "mean_absolute_difference_as_percent_of_the_mean_size": 84.2, "mean_absolute_difference_in_changes_between_members_as_percent_of_their_mean_size": 32.6}}}, {"quantity": "the energy of the change from the bare film, against free H2O at 0 K, in eV for each (H2O taken up)", "methods_and_checks": ["Single points, in VASP unless another code is named, on r²SCAN+rVV10 structures that the learned potential PET-MAD searched, at 0 K with static nuclei. One-shot HSE06 is HSE06's energy and levels on r²SCAN+rVV10's orbitals, without self-consistency. r²SCAN+rVV10's adsorption energies of water, with no vibrations, against 10 heats measured on oxides' powders: 39% off on average (our mark is 25%), and 10 are too large in size; the changes between them are 59% off (mark 50%), and 26 of 33 go the right way. This missed our marks. r²SCAN+rVV10's adsorption energies of water and ammonia, with no vibrations, against 6 from thermal desorption off single faces of TiO2 and MgO: 24% off on average (our mark is 25%), and 5 are too large in size; the changes between them are 40% off (mark 50%), and 6 of 6 go the right way. This met our marks. r²SCAN+rVV10's surface energies with water, against 7 measured on powders: 62% off on average (our mark is 25%), and 0 are too large in size; the changes between them are 92% off (mark 50%), and 13 of 17 go the right way. This missed our marks. A search with twice the effort, from another seed, found a lower form, by over 0.02 J/m², in 3 of 34 films with an ending or moved ions that keep their phase. The largest gain was 0.09 J/m², or 8% of their mean surface energy. The records give the forms so found, but a film with no such start may have missed as much."], "members": [{"member": "n = 2", "r²SCAN+rVV10": -1.808, "r²SCAN": -1.625, "PBEsol": -1.507, "LDA": -2.011, "one-shot HSE06": -1.381}, {"member": "n = 4", "note": "Some of its molecules are on no cation, and its levels depend on how those are turned, so they aren't compared.", "r²SCAN+rVV10": -1.457, "r²SCAN": -1.286, "PBEsol": -1.221, "LDA": -1.677, "one-shot HSE06": -1.063}], "agreement": {"margin": 0.03, "all methods": {"on_each_member's_sign": {"agree": 2, "disagree": 0}, "on_each_pair's_order": {"agree": 1, "disagree": 0}}, "r²SCAN against r²SCAN+rVV10": {"on_each_member's_sign": {"agree": 2, "disagree": 0}, "on_each_pair's_order": {"agree": 1, "disagree": 0}, "mean_difference": 0.177, "mean_absolute_difference_as_percent_of_the_mean_size": 10.8, "mean_absolute_difference_in_changes_between_members_as_percent_of_their_mean_size": 3.4}, "PBEsol against r²SCAN+rVV10": {"on_each_member's_sign": {"agree": 2, "disagree": 0}, "on_each_pair's_order": {"agree": 1, "disagree": 0}, "mean_difference": 0.269, "mean_absolute_difference_as_percent_of_the_mean_size": 16.4, "mean_absolute_difference_in_changes_between_members_as_percent_of_their_mean_size": 18.5}, "LDA against r²SCAN+rVV10": {"on_each_member's_sign": {"agree": 2, "disagree": 0}, "on_each_pair's_order": {"agree": 1, "disagree": 0}, "mean_difference": -0.212, "mean_absolute_difference_as_percent_of_the_mean_size": 13.0, "mean_absolute_difference_in_changes_between_members_as_percent_of_their_mean_size": 4.8}, "one-shot HSE06 against r²SCAN+rVV10": {"on_each_member's_sign": {"agree": 2, "disagree": 0}, "on_each_pair's_order": {"agree": 1, "disagree": 0}, "mean_difference": 0.411, "mean_absolute_difference_as_percent_of_the_mean_size": 25.1, "mean_absolute_difference_in_changes_between_members_as_percent_of_their_mean_size": 9.4}}}, {"quantity": "the mean surface stress, in N/m", "methods_and_checks": ["Single points, in VASP unless another code is named, on r²SCAN+rVV10 structures that the learned potential PET-MAD searched, at 0 K with static nuclei. One-shot HSE06 is HSE06's energy and levels on r²SCAN+rVV10's orbitals, without self-consistency. It hasn't been checked against measurements. A search with twice the effort, from another seed, found a lower form, by over 0.02 J/m², in 3 of 34 films with an ending or moved ions that keep their phase. The largest gain was 0.09 J/m², or 8% of their mean surface energy. The records give the forms so found, but a film with no such start may have missed as much."], "members": [{"member": "n = 2", "r²SCAN+rVV10": -0.5}, {"member": "n = 4", "note": "Some of its molecules are on no cation, and its levels depend on how those are turned, so they aren't compared.", "r²SCAN+rVV10": -2.02}]}]}